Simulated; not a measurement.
{"formula": "Zr5P2Te4", "space_group": "R-3m", "property": "optical response and colour of a metal", "method": {"name": "r²SCAN+rVV10", "program": "dft", "known_error": "In our tests on 21 metals, its reflectance near 633 nm missed the measured one by 4 percentage points in the median, but by 19 to 28 in copper, TiN and AuAl₂, and in an earlier test by 38 in VN."}, "notes": ["The spectrum is that of independent particles, without local fields or spin–orbit coupling. The free electrons' damping isn't calculated, but taken as 0.1 eV. The transitions between bands are smeared by 0.1 eV, and their lifetimes, which would smooth peaks and dips, are left out.", "A reflectance is a flat surface's at normal incidence, and the colour is that of its mirror reflection in daylight. They and ε are means over polarisations. The film is free-standing and has that mean ε, and the sunlight is AM1.5G. The sphere is far smaller than the wavelength, and a value for a range is a mean over photon energy.", "Local fields would change ε most for light polarised perpendicular to its layers.", "The lowest plasmon is taken as the first energy at which ε₁ rises through zero with an ε₂ under 2, or under 5 if that zero is sharp. The strongest peak of energy loss can lie far higher. Over 8 eV ε₁ often grazes zero, so the plasmon can be many eV wide, and another zero could have counted. Its energy hasn't been tested against measurement."], "values": {"unscreened_plasma_energy_of_free_electrons_eV": 2.07, "least_unscreened_plasma_energy_over_polarisations_eV": 1.02, "polarisation_of_plasmon_and_onset": "across c", "lowest_plasmon_eV": 18.5, "interband_onset_eV": null, "reflectance_percent": {"450 nm": 46, "550 nm": 47, "633 nm": 48, "650 nm": 49}, "permittivity_at_633_nm": {"ε1": 4.0, "ε2": 16}, "interband_ε2": {"0.5 eV": 36, "0.75 eV": 38, "1 eV": 29, "1.25 eV": 24, "1.5 eV": 24, "2 eV": 16, "3 eV": 13, "5 eV": 8.3}, "colour_CIELAB": {"L*": 74, "a*": 0, "b*": 1, "C*": 1}, "sunlight_absorbed_by_an_opaque_piece_percent": 49, "daylight_through_a_10_nm_film_percent": 27, "width_of_hyperbolic_range_eV": 0.0, "absorption_of_a_small_sphere_in_water_um2_per_um3": {"400 to 700 nm": 16, "700 to 1350 nm": 5.4}, "mean_interband_ε2_from_800_to_2500_nm": 30}, "structure": {"cell": {"a": 3.816, "c": 61.576}, "sites": [["Zr", "3a", 0, 0, 0], ["Zr", "6c", 0, 0, 0.0639], ["Zr", "6c", 0, 0, 0.4425], ["P", "6c", 0, 0, 0.2473], ["Te", "6c", 0, 0, 0.1399], ["Te", "6c", 0, 0, 0.3643]], "relaxed_in": "r²SCAN+rVV10", "starting_structure": "a calculated one from the Materials Project"}, "ground_state": {"method": "r²SCAN+rVV10", "program": "dft", "energy_above_hull_meV_per_atom": 26, "magnetic_order": "none"}, "notes_on_the_results": {"notes": ["The free electrons' plasma energy is 2.07 eV (2.4 across c and 1.0 along c). The plasmon is given for light polarised across c, where the crystal conducts best. That polarisation's ε₁ first rises through zero at 0.55 eV, but with an ε₂ of 39 that is too damped to count as a plasmon. The lowest zero that is sharp, or has little loss, is the plasmon at 18.50 eV.", "For light polarised across c, the ε₂ of the transitions between bands is already over 1 at 0.3 eV, the lowest energy that is looked at, so no onset is given. A clear window, in which it stays under 1 just above the plasmon, is looked for only where the plasmon lies under 5 eV.", "The absorption of a small sphere of it in water has no strong, clear peak between 0.5 and 5 eV, but rises to 52 μm² per μm³ by 5 eV. The sphere's plasmon needs ε₁ near −3.5 and a small ε₂.", "From 2.99 eV to 3.42 eV, ε₁ is negative for one polarisation and positive for another, and that is the widest of several such stretches. But to count as hyperbolic it has to be larger in size than ε₂ in both, and no such range is 0.05 eV wide. Within that stretch it comes nearest at 3.29 eV, where ε is −0.52 + 10i across c and 0.54 + 10i along c."]}, "run_times": {"this_property": ["r²SCAN+rVV10 single point with independent-particle optics (11 atoms, 289 k-points, 98 empty bands, k·p interpolation between the k-points): 35 min on 4 vCPUs (AMD EPYC)."]}}